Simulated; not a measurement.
{"formula": "CaMn4Al8", "space_group": "I4/mmm", "property": "surface energy and work function", "of": {"face": "(1 1 0)", "terminations": ["CaMn2, with 2 Al at 1.44 Å, 2 Al at 2.17 Å and 2 Mn at 3.13 Å beneath it as cut", "2 Al, with 2 Al at 0.73 Å and 2 Mn at 1.75 Å beneath it as cut"]}, "method": {"name": "r²SCAN on a slab", "program": "dft", "known_error": "In our r²SCAN tests on four faces of Fe and Ni, work functions were 0.25 to 1.0 eV too low, and Fe's mean surface energy matched measurement; other magnets' are untested."}, "notes": ["The slab was started in the crystal's magnetic order, and no other was tried at the face.", "The surface stress is rough: in our test on one face of a metal, it went from 0.8 to 1.9 N/m with the mesh and the thickness.", "The moments are sizes, for each element's outermost atoms, however deep those lie. Each is within a sphere whose radius is about 0.4 of its atom's shortest bond, so a change in that bond at the face changes the value by that alone.", "The cut breaks 24.3 Mn–Al (2.56 to 2.74 Å), 18.3 Ca–Al (3.01 to 3.33 Å), 6.1 Al–Al (2.87 to 2.89 Å) and 6.1 Ca–Mn (3.44 Å) bonds per nm², for the two new faces together.", "The slab's two sides differ, so its energy and stress are their means, and any pair of numbers is in the order of the terminations.", "The slab is bare and stoichiometric. A learned potential (PET-OMat) chose its cut and starting positions, from which r²SCAN relaxed it, with its middle held. A reconstruction may have been missed, and no other thickness was tried.", "The remaining notes are on the crystal's structure and ground state.", "r²SCAN can give a metal moments that are too large, or that the real one lacks, and can choose the wrong order."], "caution": "The crystal's structure or ground state is in some doubt; see the notes after the results.", "values": {"mean_surface_energy_J_per_m2": 1.49, "work_function_eV": [3.34, 4.15], "mean_tensile_surface_stress_averaged_over_directions_N_per_m": 0.6, "outer_atoms_move_out_from_slab_middle_A": [{"Ca": 0.07, "Mn": 0.05}, {"Al": -0.12}], "moment_within_spheres_of_topmost_atoms_μB": [{"Mn": 3.84}, {"Mn": 3.01}], "their_moment_within_spheres_in_the_crystal_μB": [{"Mn": 3.02}, {"Mn": 3.02}]}, "structure": {"cell": {"a": 8.93, "c": 5.205}, "sites": [["Ca", "2a", 0, 0, 0], ["Mn", "8f", 0.25, 0.25, 0.25], ["Al", "8i", 0.3432, 0, 0], ["Al", "8j", 0.2719, 0.5, 0]], "relaxed_in": "r²SCAN", "starting_structure": "a calculated one from the Materials Project", "slab": {"atoms": 52, "thickness_A": 12.6, "surface_cell": {"a": 6.82, "b": 10.06, "gamma": 73.3}}}, "ground_state": {"method": "r²SCAN", "program": "dft", "energy_above_hull_meV_per_atom": 16, "magnetic_order": "antiferromagnetic"}, "notes_on_the_results": {"notes": ["Another cut of this face gives 1.49 J/m², as the mean of its two sides.", "The remaining notes are on the crystal's structure and ground state.", "A non-collinear magnetic order, of which none was calculated, is likely to be lower.", "In its magnetic order, a distortion strains the crystal by up to 0.3% and shifts atoms by up to 0.05 Å, which is averaged out in the structure that is given."]}, "run_times": {"this_property": ["The learned potential PET-OMat, first guess at the structure, which DFT may not use (26 atoms): 14 s on 4 vCPUs (AMD EPYC).", "The learned potential PET-OMat, screening and relaxations of candidate slabs, 4 runs: from 33 s (at most 96 atoms, 1 face) to 3.6 min (at most 193 atoms, 5 faces) on 16 vCPUs (AMD EPYC), summing to 7.0 min.", "r²SCAN relaxation in a fixed cell, 6 runs (spin-polarised, cell with vacuum): from 2.1 min (52 atoms, 24 k-points, 5 steps) to 5.8 min (52 atoms, 36 k-points, 6 steps) on 16 vCPUs (AMD EPYC), summing to 20 min.", "r²SCAN single point, 9 runs (spin-polarised): from 2.3 min (26 atoms, 8×8×8 k-mesh) to 5.8 min (52 atoms, 64 k-points, cell with vacuum) on 16 vCPUs (AMD EPYC), summing to 32 min.", "Together these used 16 vCPU-hours.", "These runs were for 6 cuts of its faces together."]}}